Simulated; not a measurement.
{"formula": "LiCrHfSe4", "space_group": "P2/m", "property": "effective masses", "method": {"name": "r²SCAN without spin–orbit coupling or phonons, as the bare bands' conductivity masses, averaged over each edge's carriers at 300 K", "program": "The DFT code and BoltzTraP2 26.3.1", "known_error": "We have no test on magnets, whose masses depend strongly on the functional."}, "notes": ["A carrier's mass is the harmonic mean over directions.", "The distance to the next band is the least at one k-point, among the states within 0.1 eV of the edge.", "The moments are held in their order, which a real crystal may have lost at 300 K. Another order, even of nearly the same energy, can halve or double a heavy mass.", "The remaining notes are on the crystal's structure and ground state.", "With spin–orbit coupling a gap in r²SCAN is usually too narrow, so it needn't be nearer the real one than the gap without.", "r²SCAN can choose the wrong magnetic order, or give one to a crystal that really has none."], "caution": "The crystal's structure or ground state is in some doubt; see the notes after the results.", "structure": {"cell": {"a": 6.419, "b": 3.734, "c": 6.477, "beta": 89.95}, "sites": [["Li", "1a", 0, 0, 0], ["Cr", "1c", 0, 0, 0.5], ["Hf", "1h", 0.5, 0.5, 0.5], ["Se", "2m", 0.3262, 0, 0.2649], ["Se", "2n", 0.1551, 0.5, 0.7277]], "relaxed_in": "r²SCAN", "starting_structure": "a calculated one, made by putting other elements into a structure from the Materials Project or the Crystallography Open Database and relaxing it with the learned potential PET-OMat"}, "values": {"electron_mass_mₑ": 0.58, "electron_masses_by_direction_mₑ": {"along b": 0.22, "at 2° from [101]": 1.9, "at 2° from [10−1]": 13}, "electron_density_of_states_mass_mₑ": 1.8, "effective_density_of_conduction_states_at_300_K_per_cm3": 5.9e+19, "distance_to_the_next_conduction_band_of_its_spin_eV": 0.04, "hole_mass_mₑ": 0.5, "hole_masses_by_direction_mₑ": {"at 2° from the normal to the bc plane": 0.25, "along b": 0.57, "at 2° from c": 7.8}, "hole_density_of_states_mass_mₑ": 0.96, "effective_density_of_valence_states_at_300_K_per_cm3": 2.4e+19, "distance_to_the_next_valence_band_of_its_spin_eV": 0.01}, "ground_state": {"method": "r²SCAN", "program": "dft", "energy_above_hull_meV_per_atom": 5, "magnetic_order": "antiferromagnetic"}, "notes_on_the_results": {"notes": ["The magnetic cell is twice as large as the crystal's primitive cell. That folds the bands, so the next band can be the same one, brought from another wavevector.", "The remaining notes are on the crystal's structure and ground state.", "Without a U, the gap in r²SCAN of a compound with moments on an open d shell can be several times too narrow."]}, "run_times": {"this_property": ["r²SCAN single point with band energies, 6 runs (14 atoms, 112 k-points, spin-polarised): from 23 s (bands at 59 k-points) to 72 s (bands at 251 k-points) on 16 vCPUs, summing to 5.0 min.", "BoltzTraP2, band interpolation and Boltzmann transport (14 atoms, 12 bands, 724 irreducible k-points): 33 s on 4 vCPUs (AMD EPYC).", "Together these used 83 vCPU-minutes."]}}